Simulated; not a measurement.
{"formula": "CaUGe2O7", "space_group": "C2", "property": "relaxed structure and formation energy", "method": {"name": "r²SCAN+U (U = 1 eV on uranium)", "program": "dft", "known_error": "On oxides and halides of Ce and uranium in our tests, it missed measured formation enthalpies by 0.04 eV per atom on average."}, "notes": ["A learned potential took the relaxation's first steps, and DFT finished it. No distortion of lower symmetry was looked for, except any that an order of spins or orbitals brings, so the crystal may be unstable against one.", "The values with spin–orbit coupling rest on a further run, with no atom moved and the spins started along c. All the others leave it out.", "The hull is built from a list of measured and predicted phases of these elements, in the same method. Most of those were relaxed by a learned potential and then loosely by DFT, which in a few left the potential's cell as it was.", "The energies of the metals with a U, and of O₂, F₂ and Cl₂, each have a shift that is fitted to measured formation enthalpies.", "A label such as O1 counts that element's sites, in the structure's order.", "Our list of phases has no other structure of this formula, so none was compared.", "The moments on uranium are the spins alone, without the orbital moment, which opposes the spin and is usually as large or larger. The real moments on uranium, and their order, may be quite different, or they may vanish.", "Uranium has no stable isotope, so this crystal is radioactive.", "The formation energy isn't corrected for spin–orbit coupling.", "In our tests on UO₂, CeO₂ and CeF₃, the gap in r²SCAN+U was about 1 to 3 eV too narrow (against the measured gaps in Chen and Kaltsoyannis, J. Phys. Chem. C 126, 11426, 2022; Lukens et al., Chemical Science, 2023; and Itoh et al., Journal of Luminescence, 2009).", "With spin–orbit coupling a gap in r²SCAN+U is usually too narrow, so it needn't be nearer the real one than the gap without.", "r²SCAN+U can choose the wrong magnetic order, or give one to a crystal that really has none."], "caution": "Some of these results are doubtful; see the notes after them.", "values": {"formation_energy_eV_per_atom": -2.692, "energy_above_hull_meV_per_atom": 45, "band_gap_eV": 1.97, "gap_is_direct": false, "least_direct_gap_eV": 2.05, "density_g_per_cm3": 5.52, "volume_Å3_per_atom": 14.64, "magnetic_order": "ferromagnetic", "kind_of_order_is_decided_in_this_method": false, "net_moment_μB_per_formula_unit": 2.0, "band_gap_with_spin_orbit_eV": 1.76, "dimensions_of_bonding": 3, "is_polar": true, "nearest_neighbours_Å": {"Ge–O": 1.75, "U–O": 2.24, "Ca–O": 2.32}, "neighbours": {"Ca": "6 O (2 at 2.32, 2 at 2.34 and 2 at 2.52 Å)", "U": "6 O (2 at 2.24, 2 at 2.27 and 2 at 2.28 Å)", "Ge": "4 O at 1.75 Å [GeO₄ tetrahedron, angles 103 to 113°]", "O1": "2 Ge at 1.75 Å (159° apart)", "O2, O3 and O4": "1 Ge at 1.75 Å, 1 U at 2.24 to 2.28 Å and 1 Ca at 2.32 to 2.52 Å"}, "shortest_distances_of_other_pairs_Å": {"Ge–Ge": 3.45, "Ca–Ge": 3.58, "U–Ge": 3.59, "Ca–U": 3.61}, "lowest_mixture_of_other_formulas": [{"formula": "CaGe2O5", "space_group": "Pbam", "share_of_atoms": 0.727, "formation_energy_eV_per_atom": -2.377, "structure_is_from": "the Materials Project"}, {"formula": "UO2", "space_group": "Cmce", "share_of_atoms": 0.273, "formation_energy_eV_per_atom": -3.696, "structure_is_from": "our own calculations"}], "energy_above_that_mixture_meV_per_atom": 45}, "structure": {"cell": {"a": 7.174, "b": 9.243, "c": 4.968, "beta": 102.07}, "sites": [["Ca", "2a", 0, 0, 0], ["U", "2a", 0, 0.6098, 0], ["Ge", "4c", 0.2209, 0.2954, 0.4137], ["O", "2b", 0, 0.2611, 0.5], ["O", "4c", 0.113, 0.7999, 0.2745], ["O", "4c", 0.2197, 0.4545, 0.2224], ["O", "4c", 0.2486, 0.6444, 0.7851]], "relaxed_in": "r²SCAN+U (U = 1 eV on uranium)", "before_relaxation": {"source": "a calculated one from the Alexandria database", "space_group": "C2", "cell": {"a": 7.202, "b": 9.311, "c": 5.046, "beta": 102.26}, "sites": [["Ca", "2a", 0, 0, 0], ["U", "2a", 0, 0.613, 0], ["Ge", "4c", 0.2178, 0.2924, 0.414], ["O", "2b", 0, 0.2398, 0.5], ["O", "4c", 0.1137, 0.8006, 0.2745], ["O", "4c", 0.2068, 0.4536, 0.2253], ["O", "4c", 0.2446, 0.6431, 0.7882]]}}, "notes_on_the_results": {"notes": ["Another state ties with parallel spins, which are shown by convention.", "Through its 6 O, Ca shares edges with 3 U, and corners with 6 Ge. Through its 6 O, U shares edges with 3 Ca, and corners with 6 Ge. Through its 4 O, Ge shares corners with 3 Ca, 3 U and 1 Ge (Ge–O–Ge 159°).", "The formation energy is relative to fcc Ca, uranium's fitted energy, diamond Ge and O₂'s fitted energy.", "The CaGe₂O₅ in the mixture lies 2 meV per atom below a measured form, which is in space group P-1 (COD 8103645).", "The magnetic order is undecided, since the lowest states are too close to rank with confidence.", "The gap depends on the order: in r²SCAN+U and on the same k-points, another state, with opposed spins and no net moment, has a gap that is 0.11 eV wider.", "Occupations of the f shells' natural orbitals, out of 1 for each spin, with U = 1 eV on uranium: U, majority 0.99 × 2, 0.12, 0.11, 0.07, 0.05, 0.04 and minority 0.09, 0.08 × 2, 0.05, 0.04, 0.03, 0.01. These 5f orbitals are found without spin–orbit coupling, which would mix them, so the real states are combinations of them.", "The electrons with a U may settle in several states, and this is the lowest that a search found in this cell.", "The band gap is indirect, from the zone-boundary point k = (0, 1, 0.5) to the zone-boundary point k = (0.5, 0.5, 0). Both edges of the gap belong to the majority spin. The least direct gap within one spin lies at the zone-boundary point k = (0.5, 0.5, −0.5). Here k is in the reciprocal axes of the conventional cell."]}, "run_times": {"relaxation_and_ground_state": ["The learned potential PET-OMat, first guess at the structure, which DFT may not use (11 atoms): 12 s on 4 vCPUs (AMD EPYC).", "r²SCAN+U single point, 12 runs: from 11 s (11 atoms, 36 k-points, light settings) to 3.7 min (11 atoms, 60 k-points, spin-polarised) on 4 vCPUs (Intel Xeon), summing to 12 min.", "r²SCAN+U single point, 4 runs (spin-polarised): from 21 s (22 atoms, 24 k-points, light settings) to 3.4 min (22 atoms, 128 k-points) on 16 vCPUs, summing to 4.9 min.", "r²SCAN+U search for the lowest filling of the orbitals, 2 runs (11 atoms, 16 k-points, spin-polarised, light settings): 24 to 83 s each on 4 vCPUs (Intel Xeon).", "r²SCAN+U relaxation (11 atoms, 60 k-points, spin-polarised, 10 steps): 2.9 min on 16 vCPUs (Intel Xeon).", "r²SCAN+U single point with band energies, 2 runs (11 atoms, 256 k-points, spin-polarised): 60 s (bands at 129 k-points) and 68 s (bands at 50 k-points) on 16 vCPUs (Intel Xeon).", "r²SCAN+U single point with band energies (11 atoms, 36 k-points, bands at 14 k-points, spin-polarised): 37 s on 4 vCPUs (Intel Xeon).", "r²SCAN+U+SOC single point with band energies, 2 runs (11 atoms, 36 k-points): 66 s (bands at 14 k-points) and 6.5 min (with a search for the band edges over many further k-points) on 16 vCPUs (Intel Xeon).", "Together these used 5.6 vCPU-hours."]}}